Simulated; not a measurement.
{"formula": "Tl2MnNpTe4", "space_group": "P2/m", "property": "magnetic ground state among collinear orders", "method": {"name": "r²SCAN+rVV10", "program": "dft", "known_error": "On compounds of Ce, Yb and the actinides in our tests, it told rightly whether a magnet has a net moment or is an antiferromagnet in 29 of 41, and gave moments to 30 of 43 that have no magnetic order."}, "notes": ["The moments are spins alone, and a site's is that within a sphere whose radius is about 0.4 of its atom's shortest bond.", "A label such as Te1 counts that element's sites, in the structure's order.", "The values with spin–orbit coupling rest on a further run, with no atom moved and the spins started along c. All the others leave it out. A small change in an actinide's spin doesn't show that the coupling matters little.", "The polarisation is averaged over about 0.1 eV.", "Moments that are too large can reverse the polarisation's sign, as they do in iron.", "A partly filled 5f shell has several states in r²SCAN, and a calculation can end in one that is up to 0.1 eV per atom above the lowest, with another gap and another ranking of the magnetic orders. In our tests, r²SCAN's volumes for metals with moments on uranium, plutonium or americium ran from 6% too small to 15% too large.", "The moments on neptunium are the spins alone, without the orbital moment, which opposes the spin and is usually as large or larger. The real moments on neptunium, and their order, may be quite different, and in many such metals they vanish.", "In our tests, without rVV10, r²SCAN made most magnetic metals' net moments too large, a few by over half. A weak moment can be several times too large, and even a large one may not be real."], "caution": "Some of these results are doubtful; see the notes after them.", "structure": {"cell": {"a": 7.396, "b": 4.347, "c": 8.438, "beta": 107.21}, "sites": [["Tl", "1a", 0, 0, 0], ["Tl", "1e", 0.5, 0.5, 0], ["Mn", "1f", 0, 0.5, 0.5], ["Np", "1g", 0.5, 0, 0.5], ["Te", "2m", 0.2246, 0, 0.7028], ["Te", "2n", 0.2533, 0.5, 0.2854]], "relaxed_in": "r²SCAN+rVV10", "starting_structure": "a calculated one from the Alexandria database"}, "values": {"magnetic_order": "ferromagnetic", "kind_of_order_is_decided_in_this_method": true, "net_moment_μB_per_formula_unit": 8.01, "magnetisation_T": 0.36, "site_moments_μB": {"Mn": 4.47, "Np": 3.4, "Te1": -0.06, "Te2": -0.06}, "spin_polarisation_at_fermi_level_percent": 89, "with_spin_orbit": {"sizes_of_spin_moments_μB": {"Mn": 4.47, "Np": 3.21}, "net_spin_moment_μB_per_formula_unit": 7.9}, "without_it_on_the_same_k_points": {"sizes_of_spin_moments_μB": {"Mn": 4.47, "Np": 3.39}, "net_spin_moment_μB_per_formula_unit": 8.0}, "list_of_orders": [{"order": "spins opposed in half of the Mn–Np pairs at 4.29 Å, all of the Mn–Mn pairs at 7.40 Å and all of the Np–Np pairs at 7.40 Å", "energy_meV_per_magnetic_atom": -9.9}, {"order": "spins opposed in half of the Mn–Np pairs at 4.29 Å, half of the Mn–Mn pairs at 7.40 Å and half of the Np–Np pairs at 7.40 Å", "energy_meV_per_magnetic_atom": -7.9}, {"order": "spins opposed in half of the Mn–Np pairs at 4.29 Å, all of the Mn–Mn pairs at 7.40 Å and none of the Np–Np pairs at 7.40 Å", "energy_meV_per_magnetic_atom": -6.3}, {"order": "parallel spins", "energy_meV_per_magnetic_atom": 0}, {"order": "Mn opposed to Np (spins opposed in all of the Mn–Np pairs at 4.29 Å, none of the Mn–Mn pairs at 7.40 Å and none of the Np–Np pairs at 7.40 Å)", "energy_meV_per_magnetic_atom": 37}]}, "ground_state": {"method": "r²SCAN+rVV10", "program": "dft", "energy_above_hull_meV_per_atom": 51}, "notes_on_the_results": {"notes": ["By their coarse meshes of k-points, the list's energies can be several meV off.", "This is the lowest state found from ten collinear starts. The list's distances and energies, per Mn or Np atom, are from rougher runs with fewer k-points, on the structure relaxed from parallel spins. With the two compared states relaxed and with the full k-points, the best other state lies 6.5 meV per Mn or Np atom higher. The gap depends on the magnetic order: on the k-points of the final runs in r²SCAN+rVV10, an order with opposed spins at +6.5 meV per Mn or Np atom has a gap of about 0.3 eV, where the given order has none. The list leaves out further states, from −6.1 up.", "It isn't a half-metal: the minority spin has a gap of 1.03 eV, but the Fermi level lies 0.10 eV below it. DFT can miss strong correlation in the 5f bands of neptunium, so the real states at the Fermi level may be quite different.", "The ground state's bands, in r²SCAN+rVV10, touch or overlap only slightly, and that functional can close a real gap.", "Spin–orbit coupling takes the ground state's density of states at the Fermi level from 0.15 to 0.20 per eV per atom."]}}